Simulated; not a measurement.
{"material": "amorphous ZnSnO₃", "defect": "Zr in place of Sn", "method": "These results are calculated by density functional theory, in the hybrid HSE06 unless a key names another functional. The film is modelled by 6 periodic cells, with no surface, which were chosen from 8 for a low energy and a wide gap. First the learned potential PET-MAD-S 1.6 quenched them from the melt at about 60 K/ps, with springs to keep hot anions from pairing. r²SCAN then aged each by keeping whichever of over 100 local disturbances lowered it, and r²SCAN+rVV10 relaxed it to zero stress. Plain r²SCAN then relaxed its atoms once more. Each site is a random Sn atom of a cell. The film only relaxes about the defect, and isn't melted or annealed with it, so an impurity that was there during growth may be bonded otherwise. Our plane-wave PAW DFT code relaxed each charge at fixed volume and spin, first in r²SCAN (500 eV) from distorted starts and from the neighbouring charges' structures, and then in HSE06 (450 eV) from the best of those, at the k-point (¼, ¼, ¼), with Γ too for the band edges. Spin–orbit coupling and zero-point motion are left out. Charged cells have Kumagai and Oba's correction, and vertical levels that of Gake et al., both in our own code, with the film's dielectric constants from perturbation theory in r²SCAN, at Γ in one to three of its cells.", "known_error": "In our tests, mostly on vacancies, H and main-group guests in oxides and nitrides, a site's thermodynamic level in HSE06 moved by 0.05 eV in VASP at the same structures (root mean square), by 0.2 in a cell four times as large, and by 0.2 with 60% more starts, which moved a mean of six sites by 0.1. Most hardly moved, and a few by 1 eV or more. Those starts moved HSE06's vertical levels by 0.4 eV, and formation energies in both HSE06 and r²SCAN by 0.2, apart from two sites in Si₃N₄. Where we compared them, HSE06's gaps of such cells lay from about 1.5 eV under measured ones (SiO₂ and AlN) to about 1 over (Nb₂O₅), so whether a level near an edge is in a real film's gap isn't settled.", "check_against_measurements": "In HSE06, eleven vertical levels in amorphous oxides were 0.9 eV from measured absorption, photoemission and detrapping energies (root mean square), which misses our bar of 0.6, though an absorption also has the attraction that these leave out. The error in a change was 1.2 eV, against 2.1 for predicting none. HSE06's thermodynamic levels in two silicate glasses failed against redox potentials in melts: under 80% of pairs were in order, and changes were worse than predicting none. A melt compensates each charge and these cells don't, and the errors follow the defect's charge, by about 1 eV for each unit.", "definitions": "A level is the Fermi level at which two relaxed charges are equal in energy, whatever barrier lies between them. A vertical level keeps the atoms of its first charge, and has no attraction between electron and hole. Each method's edges are its own highest filled and lowest empty levels of the same cell with nothing added. They can be tail states, and they and the film's own traps can lie on the miscoordinated atoms that a fast quench leaves. U is the level at which a charge gains an electron less that at which it loses one. It is given only at sites where every carrier is on or beside the defect, and the spin on the Zr changes in both steps with no bond between anions made or broken, so its mean needn't be the difference of the mean levels. A carrier counts as spread if under about half of it lies in a sphere of 15 atoms' volume. So small a cell can't hold a shallow, hydrogen-like state. A state with no unpaired electron is spin-restricted. Each method has its own state of each charge, which is the lowest that it found, except that one with a spread carrier has to be 0.7 eV lower to count, and one with a carrier trapped elsewhere 0.5 eV. Charges that weren't tried can be lower, as the film itself can trap further carriers. A bond is any contact within 0.45 Å of the covalent radii's sum that no third atom bridges at over 80°. Formation energies have the Fermi level at the method's own valence edge, and exchange atoms with ω-Zr and grey Sn. They leave out what the glass itself gained, where undoing the defect shows a gain. If the Zr held all the change, its formal valence would be the charge plus 4. An atom's spin or share is that in its Voronoi cell.", "charges_tried": ["+1", "0", "−1"], "site": "4 of 6", "place_angstrom": [0.55, 4.47, 4.11], "bonds_of_the_Sn_that_was_there_in_r2scan": "O at 1.99, O at 2.03, O at 2.09, O at 2.10, O at 2.12, O at 2.12 Å", "the_host_cells_atoms_by_number_of_bonds_in_r2scan": {"O": {"2": 1, "3": 41, "4": 21}, "Sn": {"5": 6, "6": 15}, "Zn": {"3": 2, "4": 13, "5": 5, "6": 1}}, "structure_before_relaxing_made_from_the_r2scan_host": {"lattice_angstrom": [[10.878, 0.006, -0.156], [0.005, 10.866, -0.196], [-0.155, -0.196, 11.021]], "positions_angstrom": {"O1": [0.79, 6.66, 10.83], "O2": [1.73, 5.79, 3.19], "O3": [7.21, 0.14, 10.57], "O4": [5.81, 7.88, 1.13], "O5": [3.27, 4.72, 0.95], "O6": [8.1, 3.41, 1.06], "O7": [7.41, 4.2, 3.84], "O8": [0.83, 9.95, 6.44], "O9": [6.06, 5.36, 0.5], "O10": [10.7, 8.04, 2.7], "O11": [5.82, 1.5, 4.81], "O12": [10.4, 9.46, -0.04], "O13": [7.5, 3.48, 9.47], "O14": [6.75, 4.44, 6.76], "O15": [9.87, 5.52, 4.72], "O16": [2.96, 7.8, 2.01], "O17": [8.99, 9.56, 7.73], "O18": [9.81, 4.6, 7.81], "O19": [7.84, 8.43, 10.53], "O20": [10.19, 10.76, 4.23], "O21": [3.3, 8.38, 7.54], "O22": [1.54, 9.89, 9.2], "O23": [3.86, 0.44, 8.86], "O24": [8.97, 5.85, 9.97], "O25": [3.76, -0.02, 6.11], "O26": [9.73, 0.83, 9.32], "O27": [2.49, 2.2, 0.4], "O28": [3.95, 6.12, 5.53], "O29": [7.35, 7.23, 4.54], "O30": [10.14, 4.3, 2.32], "O31": [4.91, 6.12, 2.88], "O32": [1.84, 1.92, 5.36], "O33": [6.5, 1.12, 7.86], "O34": [8.63, 6.58, 1.6], "O35": [1.5, 3.01, 2.9], "O36": [5.41, 2.82, 1.73], "O37": [4.01, 3.56, 3.97], "O38": [3.8, 2.98, 6.84], "O39": [7.75, 9.29, 2.17], "O40": [5.23, 10.65, 1.62], "O41": [3.5, 1.09, 3.16], "O42": [1.72, 4.1, 8.83], "O43": [4.67, 3.0, 9.84], "O44": [4.52, 8.79, 3.88], "O45": [7.25, 10.03, 5.17], "O46": [1.22, 1.34, 7.93], "O47": [6.4, 6.35, 9.11], "O48": [6.02, 8.67, 7.16], "O49": [8.35, 6.66, 7.02], "O50": [9.0, 1.54, 6.76], "O51": [5.23, 9.17, 9.79], "O52": [10.28, 2.73, 4.35], "O53": [3.89, 5.8, 8.02], "O54": [3.52, 7.13, 10.26], "O55": [10.76, 1.19, 1.8], "O56": [1.66, 10.2, 3.4], "O57": [9.75, 8.15, 5.33], "O58": [1.45, 4.71, 5.99], "O59": [1.88, 7.72, 5.15], "O60": [2.55, 10.08, 0.68], "O61": [0.76, 6.72, 7.92], "O62": [7.9, 1.26, 2.95], "O63": [10.71, 3.93, 10.73], "Sn64": [6.34, 3.48, 0.01], "Sn65": [9.3, 4.96, 0.64], "Sn66": [7.91, 8.45, 6.25], "Sn67": [7.85, 5.16, 8.32], "Sn68": [3.32, 6.93, 3.86], "Sn69": [8.88, 9.98, 9.74], "Sn70": [2.45, 6.61, 6.84], "Sn71": [6.51, 9.68, 0.46], "Sn72": [4.84, 7.52, 8.68], "Sn73": [3.37, 2.98, 2.11], "Sn74": [4.36, 6.45, 0.9], "Sn75": [10.35, 0.28, 7.44], "Sn76": [3.89, 1.79, 5.08], "Sn77": [1.74, 3.07, 7.1], "Sn78": [3.5, 9.91, 2.43], "Sn79": [8.72, 3.0, 3.04], "Sn80": [0.16, 5.34, 9.41], "Sn81": [0.42, 9.03, 4.6], "Sn82": [2.56, 10.3, 7.49], "Sn83": [0.66, 1.23, 3.84], "Zn84": [7.7, 5.4, 5.32], "Zn85": [4.86, 2.05, 8.22], "Zn86": [1.83, 8.23, 10.15], "Zn87": [8.21, 1.94, 8.58], "Zn88": [8.4, 10.45, 3.55], "Zn89": [10.22, 6.28, 6.47], "Zn90": [2.9, 3.63, 10.24], "Zn91": [9.32, 8.44, 1.23], "Zn92": [9.17, 6.95, 3.56], "Zn93": [4.89, 4.78, 6.7], "Zn94": [0.6, 2.69, 0.96], "Zn95": [7.25, 1.08, 6.02], "Zn96": [5.64, 4.38, 3.31], "Zn97": [5.23, 9.6, 5.56], "Zn98": [7.25, 6.86, -0.06], "Zn99": [0.74, 10.53, 1.01], "Zn100": [2.76, 0.31, 10.47], "Zn101": [5.98, 1.25, 2.86], "Zn102": [1.1, 6.97, 1.72], "Zn103": [6.34, 7.88, 3.04], "Zn104": [5.85, 10.46, 8.57], "Zr105": [0.55, 4.47, 4.11]}}, "gap_in_hse06_ev": 2.5, "gap_in_r2scan_ev": 1.29, "levels": [{"charges": "+1/0", "above_valence_edge_in_hse06_ev": 0.64, "below_conduction_edge_in_hse06_ev": 1.85, "above_valence_edge_in_r2scan_ev": -0.09, "notes_on_hse06": ["Here a carrier lies mainly on the film's atoms beyond the defect's first neighbours at charge +1, in a trap that the film has anyway or that the defect made."]}, {"charges": "0/−1", "above_valence_edge_in_hse06_ev": null, "below_conduction_edge_in_hse06_ev": null, "notes_on_hse06": ["Here there is no value, as a carrier is spread over the cell at charge −1."]}], "states_in_hse06": [{"charge": "+1", "unpaired_electrons": 1, "carriers": "some trapped elsewhere in the film", "lowest_of_the_charges_tried_at_fermi_levels": "below 0.64 eV", "formation_energy_in_r2scan_ev": -5.45, "correction_included_in_hse06_ev": 0.14, "bonds_of_the_added_Zr": "O at 2.00, O at 2.04, O at 2.15, O at 2.16, O at 2.19, O at 2.19, O at 2.75 Å", "atoms_with_most_spin": [{"atom": "O54", "spin": 0.85, "from_the_added_atom_angstrom": 6.5, "bonds": "Sn at 2.07, Sn at 2.19 Å"}, {"atom": "O53", "spin": 0.1, "from_the_added_atom_angstrom": 5.3, "bonds": "Zn at 1.99, Sn at 2.04, Sn at 2.07 Å"}], "other_minima": [{"uncorrected_energy_over_this_in_hse06_ev": 0.65, "unpaired_electrons": 1, "carriers": "on or beside the defect"}], "unpaired_electrons_tried_in_either_method": [1], "starts": {"HSE06": 3, "r²SCAN": 15}, "largest_force_ev_per_angstrom": 0.026, "relaxed_positions_of_atoms_that_moved_over_0.15_angstrom": {"O12": [10.45, 9.36, -0.19], "O22": [1.38, 9.97, 9.07], "O32": [1.8, 2.16, 5.26], "O54": [3.65, 7.03, 10.23], "O58": [1.47, 4.83, 6.12], "Sn72": [4.95, 7.59, 8.56], "Zn86": [1.0, 8.25, 9.79]}}, {"charge": "0", "unpaired_electrons": 0, "lowest_of_the_charges_tried_at_fermi_levels": "above 0.64 eV", "formation_energy_in_r2scan_ev": -5.54, "bonds_of_the_added_Zr": "O at 1.99, O at 2.04, O at 2.12, O at 2.17, O at 2.18, O at 2.18, O at 2.78 Å", "unpaired_electrons_tried_in_either_method": [0], "starts": {"HSE06": 2, "r²SCAN": 6}, "largest_force_ev_per_angstrom": 0.034, "relaxed_positions_of_atoms_that_moved_over_0.15_angstrom": {"O32": [1.79, 2.12, 5.26]}}, {"charge": "−1", "unpaired_electrons": 1, "carriers": "some spread over the cell", "bonds_of_the_added_Zr": "O at 1.99, O at 2.05, O at 2.12, O at 2.17, O at 2.18, O at 2.18, O at 2.75 Å", "atoms_with_most_spin": [{"atom": "Sn77", "spin": 0.05, "from_the_added_atom_angstrom": 3.4, "bonds": "O at 1.98, O at 2.00, O at 2.01, O at 2.07, O at 2.12 Å"}], "unpaired_electrons_tried_in_either_method": [1], "starts": {"HSE06": 2, "r²SCAN": 8}, "largest_force_ev_per_angstrom": 0.021, "relaxed_positions_of_atoms_that_moved_over_0.15_angstrom": {"O32": [1.78, 2.14, 5.25], "Zn99": [0.75, 10.54, 0.85]}}]}